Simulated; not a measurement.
{"formula": "Li2Cu2TeO6", "space_group": "C2/m", "property": "dielectric response", "method": {"name": "r²SCAN finite displacements for the vibrations and the Born charges, by forces and Berry phases, and HSE06 perturbation theory for the electronic permittivity, at 0 K, in its magnetic order and averaged over that order's domains", "program": "dft", "known_error": "In our tests of this method on magnetic insulators in which HSE06 gave a value, most of them with a U, the electronic permittivity was typically 5% from the measured one (12 crystals, whose mean errors reached 10%), and the static one typically 7% (15, many measured at room temperature, whose mean errors reached 21%)."}, "notes": ["Perturbation theory here doesn't take r²SCAN with spin, so the electronic permittivity is HSE06's, on the same structure.", "The indices and the reflectance, at normal incidence, hold well below the gap and above the vibrations, and the polarisability is by Clausius and Mossotti's relation. A single permittivity is a mean over directions, and the single index and the reflectance follow from the mean electronic permittivity. The principal indices are listed lowest first, and the birefringence is their spread.", "Tensors have x along a and y in the plane of a and b, and a Born tensor is that of the atom at its site's listed position, with a row for each direction of the field. An element's sites are numbered in the structure's order.", "The listed frequencies are harmonic, at Γ and transverse, with each degenerate set given once. Stability away from Γ wasn't calculated.", "The values leave out spin–orbit coupling.", "The remaining notes are on the crystal's structure and ground state.", "r²SCAN can choose the wrong magnetic order, or give one to a crystal that really has none."], "caution": "The crystal's structure or ground state is in some doubt; see the notes after the results.", "structure": {"cell": {"a": 5.685, "b": 8.59, "c": 5.356, "beta": 115.76}, "sites": [["Li", "4g", 0, 0.1999, 0], ["Cu", "4h", 0, 0.3366, 0.5], ["Te", "2c", 0, 0, 0.5], ["O", "4i", 0.2374, 0, 0.3202], ["O", "8j", 0.1936, 0.1662, 0.7444]], "relaxed_in": "r²SCAN", "starting_structure": "a calculated one from the Materials Project"}, "values": {"static_permittivity": 11.5, "electronic_permittivity": 3.6, "ionic_permittivity": 7.94, "refractive_index": 1.9, "principal_refractive_indices": [1.7, 1.898, 2.078], "birefringence": 0.378, "reflectance_below_the_gap": 0.096, "electronic_polarisability_Å3_per_formula_unit": 13.1, "static_permittivity_tensor": [[14.9, 0, -2.29], [0, 12.0, 0], [-2.29, 0, 7.75]], "electronic_permittivity_tensor": [[3.6, 0, 0.06], [0, 4.32, 0], [0.06, 0, 2.9]], "born_charges_e": [{"site": "Li", "mean": 1.22, "tensor": [[1.06, 0, 0.1], [0, 1.04, 0], [0.02, 0, 1.56]]}, {"site": "Cu", "mean": 1.8, "tensor": [[1.96, 0, 0.1], [0, 2.51, 0], [0.09, 0, 0.94]]}, {"site": "Te", "mean": 4.75, "tensor": [[5.7, 0, -0.9], [0, 5.81, 0], [-0.05, 0, 2.74]]}, {"site": "O1", "mean": -1.91, "tensor": [[-2.45, 0, 0.11], [0, -2.21, 0], [0.05, 0, -1.06]]}, {"site": "O2", "mean": -1.75, "tensor": [[-1.71, -0.19, 0.07], [-0.22, -2.13, -0.14], [-0.07, -0.18, -1.41]]}], "infrared_active_frequencies_cm-1": [123, 201, 229, 259, 290, 309, 338, 342, 410, 440, 498, 507, 551, 612, 670], "permittivity_that_each_adds": [1.52, 1.02, 0.67, 0.23, 0.05, 1.26, 0.11, 0.84, 0.42, 1.23, 0.02, 0.02, 0.3, 0.14, 0.11], "other_optical_frequencies_cm-1": [104, 146, 206, 240, 263, 296, 347, 368, 392, 470, 492, 512, 575, 617, 686], "highest_polar_longitudinal_frequency_cm-1": 731}, "ground_state": {"method": "r²SCAN", "program": "dft", "energy_above_hull_meV_per_atom": 16, "magnetic_order": "antiferromagnetic"}, "notes_on_the_results": {"notes": ["Of the 7.94 that the ions add to the mean permittivity, 1.52 comes from the vibration at 123 cm⁻¹ (kinetic energy 58% Cu, 24% Te and 16% O), 1.26 from that at 309 cm⁻¹ (69% O and 23% Te) and 1.23 from that at 440 cm⁻¹ (76% O and 15% Cu). The polar vibrations' mean frequency, weighted by what each adds and taken over inverse squares, is 213 cm⁻¹.", "The lowest optical vibration's kinetic energy is 95% Cu, and the highest one's 100% O.", "The structure's symmetry forbids piezoelectricity.", "For comparison, the crystal was relaxed again and calculated wholly in PBEsol, with a U of 7 eV on Cu. Its volume there is 0.2% smaller. Its gap on the k-mesh is then 1.89 eV. That gives a mean electronic permittivity of 4.53 and a static one of 13.4, with the lowest vibration at 95 cm⁻¹. That relaxation, and any run in PBEsol with phonons or Berry phases, count in this record's times, but not in its values.", "The remaining notes are on the crystal's structure and ground state.", "Without a U, the gap in r²SCAN of a compound with moments on an open d shell can be several times too narrow."]}, "run_times": {"this_property": ["r²SCAN finite-difference Γ-point phonons with their ground state (22 atoms, 80 k-points, spin-polarised): 15 min on 16 vCPUs (Intel Xeon).", "r²SCAN single point with Berry-phase polarisation, 34 runs (22 atoms, 144 k-points, spin-polarised): 23 to 67 s each on 16 vCPUs, summing to 25 min.", "HSE06 single point (22 atoms, 24 k-points, spin-polarised): 50 s on 16 vCPUs (Intel Xeon).", "HSE06 DFPT permittivity and Born charges with their ground state (22 atoms, 24 k-points, further k-points of its own for the field's response, spin-polarised): 5.6 min on 32 vCPUs (Intel Xeon).", "PBEsol+U single point, 4 runs (22 atoms, spin-polarised): from 9 s (24 k-points, light settings) to 30 s (48 k-points) on 4 vCPUs (AMD EPYC), summing to 79 s.", "PBEsol+U single point (22 atoms, 168 k-points, spin-polarised): 18 s on 16 vCPUs (AMD EPYC).", "PBEsol+U search for the lowest filling of the orbitals, 2 runs (22 atoms, 12 k-points, spin-polarised, light settings): 9 to 15 s each on 4 vCPUs (AMD EPYC).", "PBEsol+U relaxation (22 atoms, 48 k-points, spin-polarised, 6 steps): 15 s on 16 vCPUs (AMD EPYC).", "PBEsol+U single point with band energies, 3 runs (22 atoms, 168 k-points, spin-polarised): from 19 s (bands at 30 k-points) to 29 s (bands at 143 k-points) on 16 vCPUs (AMD EPYC), summing to 69 s.", "PBEsol+U DFPT Γ-point phonons, permittivity and Born charges with their ground state (22 atoms, 80 k-points, further k-points of its own for the field's response, spin-polarised): 2.4 min on 16 vCPUs (Intel Xeon).", "Together these used 15 vCPU-hours."]}}